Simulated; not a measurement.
{"formula": "Ni4IrCu4", "space_group": "I4/mmm", "property": "magnetic ground state among collinear orders", "method": {"name": "r²SCAN", "program": "dft", "known_error": "On metals of V to Ni other than oxides and halides in our tests, it told rightly whether a magnet has a net moment or is an antiferromagnet in 82 of 96, made strong magnets' net moments 14% too large on average, and gave moments to 13 of 22 that have no magnetic order. Its competing phases and elements may have used any of our builds. Put on one zero, their energies agreed within 0.13 meV per atom in nine of ten, but about one magnetic run in fifty ended in another state."}, "notes": ["The moments are spins alone, and a site's is that within a sphere whose radius is about 0.4 of its atom's shortest bond.", "The values with spin–orbit coupling rest on a further run, with no atom moved and the spins started along c. All the others leave it out.", "Moments that are too large can reverse the polarisation's sign, as they do in iron.", "In our tests r²SCAN made most magnetic metals' net moments too large, a few by over half. A weak moment can be several times too large, and even a large one may not be real.", "The magnetic orders were compared without spin–orbit coupling, which is strong on Ir, and can change which is lowest."], "caution": "Some of these results are doubtful; see the notes after them.", "values": {"magnetic_order": "ferromagnetic", "kind_of_order_is_decided_in_this_method": false, "net_moment_μB_per_formula_unit": 2.45, "magnetisation_T": 0.28, "site_moments_μB": {"Ni": 0.49, "Ir": 0.51}, "spin_polarisation_at_fermi_level_percent": -50, "with_spin_orbit": {"sizes_of_spin_moments_μB": {"Ni": 0.49, "Ir": 0.48}, "net_spin_moment_μB_per_formula_unit": 2.44}, "without_it_on_the_same_k_points": {"sizes_of_spin_moments_μB": {"Ni": 0.49, "Ir": 0.47}, "net_spin_moment_μB_per_formula_unit": 2.41}, "list_of_orders": [{"order": "parallel spins", "energy_meV_per_magnetic_atom": 0}, {"order": "spins opposed in all of the Ni–Ni pairs at 2.54 Å (0.3 μB on Ni and 0.4 μB on Ir)", "energy_meV_per_magnetic_atom": 3.2}, {"order": "no moments", "energy_meV_per_magnetic_atom": 8.0}]}, "structure": {"cell": {"a": 7.568, "c": 3.578}, "sites": [["Ni", "8h", 0.3341, 0.3341, 0], ["Ir", "2a", 0, 0, 0], ["Cu", "8i", 0.3355, 0, 0]], "relaxed_in": "r²SCAN", "starting_structure": "a calculated one from the Alexandria database"}, "ground_state": {"method": "r²SCAN", "program": "dft", "energy_above_hull_meV_per_atom": 83}, "notes_on_the_results": {"notes": ["By their coarse meshes of k-points, the list's energies can be several meV off.", "The polarisation is averaged over about 0.1 eV, and is negative since it favours the minority spin.", "The magnetic order is undecided, since the lowest states are too close to rank with confidence. One of them has opposed spins and no net moment, and the values are for another. DFT often gives a metal weak moments that the real one lacks, so this one's may not be real.", "This is the lowest state found from 12 collinear starts. The list's distances and energies, per Ni or Ir atom, are from rougher runs with fewer k-points, on the structure relaxed from parallel spins. With the two compared states relaxed and with the full k-points, the best other state lies 3.8 meV per Ni or Ir atom higher."]}}